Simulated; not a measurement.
{"formula": "YSc3O6", "space_group": "Ia-3", "property": "point defect", "of": {"defect": "F on O's site"}, "method": {"name": "HSE06 supercell at one k-point, with the atoms relaxed from where r²SCAN left them after a search in PBEsol, and corrected for its size, with r²SCAN's changes of energy in a larger supercell of 160 atoms", "program": "VASP 6.6.1, with our DFT code for the band gap and the permittivities, and pydefect 0.10.1 for the correction", "known_error": "Twenty donors' levels were 0.13 eV from measured ones on average, but the eight deeper than 0.1 eV were 0.3 off and the worst 1.2; those tests had no larger supercell and no relaxation in the hybrid."}, "notes": ["Only the nearest neighbours are listed, so longer bonds may be left out.", "The remaining notes are on the crystal's structure and ground state.", "The gap in r²SCAN is typically 20 to 30% too narrow, by our tests."], "caution": "Some of these results are doubtful; see the notes after them.", "values": {"host_band_gap_eV": 5.43, "stable_charges": null, "transition_levels": [{"charges": "+1/-1", "above_valence_band_eV": null, "below_conduction_band_eV": null}]}, "structure": {"cell": {"a": 10.032}, "sites": [["Y", "8a", 0, 0, 0], ["Sc", "24d", 0.2804, 0, 0.25], ["O", "48e", 0.1022, 0.1484, 0.6318]], "relaxed_in": "r²SCAN", "starting_structure": "an ordered model of a disordered alloy, made by putting other elements into a structure from the Materials Project or the Crystallography Open Database and relaxing it with the learned potential PET-OMat"}, "ground_state": {"method": "r²SCAN", "program": "our DFT code", "energy_above_hull_meV_per_atom": 33, "magnetic_order": "none"}, "notes_on_the_results": {"notes": ["Charges from +1 to −1 were calculated, in a supercell of 80 atoms whose images lie 10.0 Å apart. There, at one mean-value k-point, away from Γ, VASP relaxed 15 defect structures with PBEsol, and then, with r²SCAN, the best at each charge that the defect held. A relaxation stops, often at its first step in the second functional, once it is predicted to gain under 4 meV more in the first or 8 meV in the second, and that gain is counted. One that runs out of steps may have up to 50 meV left. The size correction (after Kumagai and Oba) uses a static permittivity of 17.1.", "VASP then relaxed the perfect cell and three of the defect's structures in HSE06, on the same lattice. The perfect cell's atoms moved by up to 0.01 Å, which gained 0.01 eV, and the defect's structures were given the same moves beforehand. The valence-band top is the perfect cell's highest level, moved by r²SCAN's step from its k-point to the true top. The gap of 5.43 eV is HSE06's by our DFT code on r²SCAN's structure, plus the 0.02 eV by which relaxing widened it at the cell's k-point.", "The study in r²SCAN has these doubts. At a charge of −1, but for the move of the conduction-band bottom to HSE06's, electrons are bound hardly more deeply than in the perfect crystal, if at all, and may lie on the host. So that charge isn't counted. Whether a charge more negative than +1 is stable isn't known, since that turns on an energy that this method can't give. The hybrid started only from its structures, so a level beside a charge of −1 isn't settled here either.", "With r²SCAN, VASP also relaxed the states that are stable or nearly so in a larger supercell, of 160 atoms whose images lie 14.2 Å apart, and corrected them likewise. That changed their energies by +0.01 eV at +1, +0.06 eV at 0 and 0.00 eV at −1. HSE06 wasn't run in that cell, and its energies at those charges are given the same changes.", "As the Fermi level rises through the gap, the defect's charge seems to go from +1 to −1. (+1/−1) isn't settled, and came out 5.29 eV above the valence-band top and 0.14 eV below the conduction-band bottom. It takes more than one electron at once, but there the charge 0 lies 0.09 eV higher by a hydrogen-like estimate, so near that a negative U isn't shown.", "Counting from the valence-band top, the study from r²SCAN's energies, in HSE06's gap of 5.41 eV on r²SCAN's structure, has (+1/−1) at 5.16 eV. Not all of that study's levels are settled.", "At a charge of +1, it has 3 Sc at 2.20 to 2.43 Å, 1 Y at 2.32 Å and 1 O at 2.68 Å, where O had 3 Sc at 2.08 to 2.23 Å, 1 Y at 2.24 Å and 1 O at 2.71 Å. At a charge of −1, it has 3 Sc at 2.11 to 2.47 Å and 1 Y at 2.33 Å, where O had 3 Sc at 2.08 to 2.23 Å and 1 Y at 2.24 Å.", "In HSE06 some of the charge is in a band at a charge of 0, so that state is left out.", "The defect's own relaxation in HSE06 gained 0.00 eV at +1 and 0.02 eV at −1.", "At a charge of −1 the extra electrons spread widely from each of the search's usual starting structures that settled in PBEsol, whose conduction band lies too low. So four distorted starting structures were relaxed again at a k-point where that band lies 0.57 eV higher. The lowest structure that kept those electrons localised was relaxed in r²SCAN at the usual k-point, and kept them there too.", "HSE06 often makes so wide a gap too narrow, by a few tenths of an eV or, in the widest, by over 2 eV, so levels may lie further from one edge or both than is given, and one just inside the true gap may be missed."]}, "run_times": {"this_property": ["Our DFT code, r²SCAN single point (40 atoms, 3×3×3 k-mesh): 6 s on 16 vCPUs (AMD EPYC).", "Our DFT code, HSE06 single point with band energies (40 atoms, 3×3×3 k-mesh, bands at 4 k-points): 2.9 min on 16 vCPUs (AMD EPYC).", "Our DFT code, r²SCAN single point with band energies (40 atoms, 32 k-points, bands at 4 k-points): 40 s on 4 vCPUs (Intel Xeon Platinum 8259CL).", "Our DFT code, r²SCAN DFPT Γ-point phonons, permittivity and Born charges with their ground state (40 atoms, 3×3×3 k-mesh, further k-points of its own for the field's response): 1.7 min on 16 vCPUs (AMD EPYC).", "pydefect, finite-size charge corrections, 24 runs: 2 to 4 s each on 4 vCPUs, summing to 64 s.", "Its runs, timed or not, include those on the perfect crystal, and the semilocal search for the defect's structures."]}}